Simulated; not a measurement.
{"formula": "BaMnS2", "space_group": "P4/nmm", "property": "orbital make-up of the electronic states", "method": {"name": "r²SCAN+rVV10, with Löwdin's projections of the states", "program": "our DFT code", "known_error": "In our tests on 61 crystals, our DFT code and VASP agreed within 0.05 eV on a centre and 1 point on a share nine times in ten, but another choice of orbitals often changes a share by 10 to 60% of itself, and typically moves a centre by 0.1 eV, or by 0.3 for an early metal's d and 0.7 for a metal's p."}, "notes": ["Our DFT code projects the states on free atoms' orbitals, made orthogonal by Löwdin's method, and our own script averages over energy, so counts and shares are approximate.", "A shell's centre is the mean energy of the middle 80% of its filled states, over all its element's atoms, and its marks are the means around their 10% and 90% points. Its count includes its share of the bonds, so a formally empty shell has one too.", "Energies are from the valence-band top, and states are counted down to −12 eV, or −17 for Ba 5p and S 3p. A shell may have gaps between its marks, so its centre is a mean and needn't be a level. Weight in a distant band can pull a mark far out, and the centre too.", "The shares of the highest filled and the lowest empty state are means over any states that are degenerate with them. Those within 0.3 eV can differ, since a flatter band nearby can outweigh that state.", "The rest of the states lies in shells that aren't named, such as most elements' outer s, or in no orbital, as between the atoms. Most metals' empty p shells aren't projected on, so their neighbours' counts and shares take in part of that weight.", "The empty d shell of Ba is projected on for the shares, and not for the counts.", "The d shell of Ba is wide enough to take in part of the neighbours' states, so its weight in the filled states can be too high.", "These states are calculated without spin–orbit coupling, which would split Ba 5p.", "The remaining notes are on the crystal's structure and ground state.", "Without a U, the gap in r²SCAN+rVV10 of a compound with moments on an open d shell can be several times too narrow.", "r²SCAN+rVV10 can choose the wrong magnetic order, or give one to a crystal that really has none."], "caution": "The crystal's structure or ground state is in some doubt; see the notes after the results.", "values": {"filled_shells": {"Ba 5p": {"electrons_per_atom": 6.0, "centre_eV": -13.58, "lower_mark_eV": -14.2, "upper_mark_eV": -12.6}, "Mn 3d": {"electrons_per_atom": 5.4, "centre_eV": -3.08, "lower_mark_eV": -4.8, "upper_mark_eV": -1.2}, "S 3p": {"electrons_per_atom": 5.2, "centre_eV": -3.28, "lower_mark_eV": -5.4, "upper_mark_eV": -1.5}}, "shares_within_0.3_eV_of_the_valence_band_top_percent": {"S 3p": 53, "Mn 3d": 39, "Ba 5d": 6, "the rest": 2}, "shares_within_0.3_eV_of_the_conduction_band_bottom_percent": {"Mn 3d": 60, "Ba 5d": 23, "S 3p": 3, "the rest": 14}, "shares_of_the_highest_filled_state_percent": {"S 3p": 55, "Mn 3d": 38, "Ba 5d": 6, "the rest": 1}, "shares_of_the_lowest_empty_state_percent": {"Mn 3d": 69, "Ba 5d": 17, "S 3p": 1, "the rest": 14}}, "structure": {"origin_choice": 2, "cell": {"a": 4.663, "c": 9.001}, "sites": [["Ba", "2c", 0.25, 0.25, 0.3037], ["Mn", "2c", 0.25, 0.25, 0.9074], ["S", "2a", 0.75, 0.25, 0], ["S", "2c", 0.25, 0.25, 0.6468]], "relaxed_in": "r²SCAN+rVV10", "starting_structure": "a calculated one from the Alexandria database"}, "ground_state": {"method": "r²SCAN+rVV10", "program": "our DFT code", "energy_above_hull_meV_per_atom": 37, "magnetic_order": "antiferromagnetic"}, "notes_on_the_results": {"notes": ["The highest energy at which Ba 5p holds most of the states is −13.24 eV, with no empty range between that and the next filled states.", "The remaining notes are on the crystal's structure and ground state.", "The crystal lies 37 meV per atom above another structure of this formula, one from the Materials Project in space group Pnma."]}, "run_times": {"this_property": ["Our DFT code, r²SCAN+rVV10 single point with density of states, 2 runs (16 atoms, 48 k-points, 486-point k-mesh for the density of states, spin-polarised): 37 to 38 s each on 16 vCPUs (AMD EPYC).", "Of these, the runs added for the analysis of the shells (methods run: r²SCAN+rVV10) used 10 vCPU-minutes.", "Of these, the runs added for the analysis of the band edges (methods run: r²SCAN+rVV10) used 9.9 vCPU-minutes.", "A calculation may also rest on runs that weren't added for it."]}}